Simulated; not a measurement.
{"formula": "Fe13Ge3", "space_group": "Pm-3m", "property": "barrier to an atom's migration", "of": {"atom": "Fe", "mechanism": "vacancy", "path": "the easiest"}, "method": {"name": "r²SCAN in a supercell, on paths from nudged elastic bands in the learned potential PET-OMat", "program": "The DFT code, with UPET 0.3.1 and ASE 3.30 for the paths", "known_error": "For vacancies in eight pure metals in our tests, plain r²SCAN missed measured barriers by 0.12 eV on average."}, "notes": ["The barrier is the least energy, above the lowest form of one isolated vacancy, at which the hops that were found join into an endless path. The energy to make the vacancy, its binding to other defects, and zero-point motion are left out.", "The supercell has 64 atoms and repeats every 10.0 Å, with the crystal's lattice held. The vacancy is neutral, since the crystal is a metal.", "The potential's own figures come from structures that the learned potential PET-OMat relaxed and DFT didn't. The potential was trained on PBE.", "An element's sites are numbered in the order in which the structure lists them.", "The search follows a limited number of forms and hops, and can miss a lower path.", "Fixed settings of the search for hops, unless a run says otherwise: BFGS relaxes the defect's forms to 0.015 eV/Å or for 150 steps, whichever comes first. Each hop is first relaxed halfway along, in up to 5 of the roomiest ways past the atoms in between. Only hops that may bear on a barrier, and a few more, get a band, by one of those ways. Another way gets one only if its middle lies below that band's top, so a lower way can be missed. A band starts with 5 to 9 images between its ends, and has springs of 1 eV/Å² and the improved tangent. FIRE moves it to 0.3 eV/Å or for 25 steps, and then, with its top image climbing and looser limits for the others, to 0.04 eV/Å or for 80 steps. A band that passes a resting place is split there. A top image that hasn't settled is then moved on its own, by BFGS. A hop is given up if its ends relax to other places, if over 0.12 eV/Å is left on its top image, or if an atom jumps over 2.2 Å between images. In a larger cell BFGS relaxes each form and saddle to 0.01 eV/Å or for 110 steps, with a saddle kept from moving along its band. Any band still running 120 minutes into the search is stopped, and so is any relaxation at 180 minutes.", "Fixed settings of DFT's correction of a hop: it takes up to 10 quasi-Newton steps, which start from the potential's force constants and move no atom over 0.2 Å. They end once the next is predicted to change the energy by under 0.02 eV, or 0.06 after the last that is allowed, and that change is added. A saddle whose first forces reach 0.15 eV/Å (rms) is also tested by a step off it, if any step is left.", "The remaining notes are on the crystal's structure and ground state.", "r²SCAN puts the magnetic metals Cr, Fe and Co too low in energy beside many of their compounds, so one that has been made can seem unstable, most of all where that element is among its competing phases.", "r²SCAN can give a metal moments that are too large, or that the real one lacks, and can choose the wrong order."], "caution": "Some of these results are doubtful; see the notes after them.", "values": {"barrier_eV": 0.32, "path_crosses_the_crystal": "in all three directions", "hops_calculated_in_DFT": [{"between": "Fe4 and Fe3", "length_Å": 2.49, "direction": "along ⟨111⟩", "saddle_above_the_lowest_form_eV": 0.32}], "energy_above_the_lowest_form_eV": {"Fe4": 0.0, "Fe3": 0.07}, "neighbours_of_the_moving_atom": {"at_the_limiting_saddle": "6 Fe at 2.41 to 2.80 Å and 2 Ge at 2.49 Å", "nearest_other_atom_there": "Fe at 2.89 Å", "nearest_Fe_there_had_they_not_moved": "2.32 to 2.86 Å", "nearest_Fe_when_it_is_on_its_lattice_site": "10 at 2.49 to 2.89 Å"}, "by_the_learned_potential_alone": {"barrier_without_size_correction_eV": 0.67, "energies_along_the_limiting_hop_without_size_correction_eV": [0.0, 0.25, 0.59, 0.62, 0.62, 0.67, 0.61], "limiting_hop_bows_by_Å": 0.0}}, "structure": {"cell": {"a": 5.775}, "sites": [["Fe", "1a", 0, 0, 0], ["Fe", "1b", 0.5, 0.5, 0.5], ["Fe", "3c", 0, 0.5, 0.5], ["Fe", "8g", 0.2543, 0.2543, 0.2543], ["Ge", "3d", 0.5, 0, 0]], "relaxed_in": "r²SCAN", "starting_structure": "a calculated one from the Materials Project"}, "ground_state": {"method": "r²SCAN", "program": "dft", "energy_above_hull_meV_per_atom": 31, "magnetic_order": "ferromagnetic"}, "notes_on_the_results": {"notes": ["As the potential relaxes it in this supercell, without DFT, the vacancy is lowest at Fe4. It is 0.56 eV higher at Fe1, 0.61 eV higher at Fe3 and 1.40 eV higher at Fe2.", "For the vacancy, DFT's energy is that of a structure which the potential relaxed and DFT didn't, since DFT's forces on it were already small. Only hops between Fe's own sites were tried, though in an alloy a path through another element's may be lower.", "The barrier isn't corrected for the strain between the defect and its periodic copies, which is often worth 0.1 eV. The potential's correction, from a cell of 256 atoms (16.3 Å), wasn't applied, since the potential misses r²SCAN's energy for a form or saddle here by over 0.2 eV.", "The supercell's net moment is 132.0 μB with the vacancy at rest, and 132.4 at the saddle, where the moving Fe has 2.8. Each was started from one pattern of spins, and other states of the spins or orbitals, which weren't searched, could shift the barrier.", "On the potential's vacancy and saddle, r²SCAN found forces of 0.07 eV/Å (rms). Relaxing the saddle in r²SCAN moved atoms by up to 0.20 Å. That took 1 step for the saddle.", "Of 6 candidate hops, the potential has a finished band for 2. With no correction for the cell's size, it has the limiting hop's top at 0.67 eV. The lowest hop that this calculation left to the potential is one from Fe4 to Fe1, of 2.54 Å along ⟨111⟩, with its top at 0.86 eV. Those with no finished band include one from Fe4 to Fe2, of 2.46 Å along ⟨111⟩, whose roughly relaxed middle lies at 1.23 eV (though its saddle is probably over 1.40).", "For such a defect a potential can be much farther from DFT than for a simple ion in a salt. To the potential this lattice is stretched, with a mean tension of 3.9 GPa, which can shift its own values. PET-OMat takes no spins as input, and learned mostly from parallel ones.", "In the supercell the potential has 0.67 eV for the saddle that limits its own easiest path, and on the same structures, with no atom moved, a second potential, MACE-MPA-0, has 0.95 eV."]}, "run_times": {"this_property": ["The learned potential PET-OMat, relaxations and nudged elastic bands for a vacancy's hops, then single points of the smaller cell in MACE-MPA-0 (63 atoms, at least 2 paths, minima and saddles relaxed again with 255 atoms): 98 s on 16 vCPUs (AMD EPYC).", "The learned potential PET-OMat, finite-difference Hessian to precondition DFT's steps, 3 runs (63 atoms): 24 to 27 s each on 4 vCPUs (Intel Xeon), summing to 78 s.", "r²SCAN single point, 5 runs (63 atoms, 4×4×4 k-mesh, spin-polarised): 89 s to 5.2 min each on 16 vCPUs (AMD EPYC), summing to 15 min.", "Together these used 4.7 vCPU-hours."]}}